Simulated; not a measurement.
{"series": "Core levels after adsorption of ethyl compounds, EtX, on bare Cu(111)", "what_changes": "the head group X", "about": "These values are gathered from the members' own records, and the series may have further members that aren't given here. A pair of members is compared in the methods that have both. The methods disagree on it if two put it in opposite orders, each by more than any stated margin, and it's otherwise too close to tell if one is within that margin. Signs are counted likewise. A percentage is null where the mean size is within the margin. Agreement between methods doesn't show that they're right.", "quantities": [{"quantity": "O 1s binding energy from the Fermi level, in eV", "methods_and_checks": ["Plane-wave PAW DFT in VASP 6.6.1, as the difference of total energies with and without a core hole, corrected on a surface for the hole's periodic images. Each functional takes the same structure, which r²SCAN+rVV10 in our DFT code relaxed, mostly from a learned potential's proposal. Each element's binding energies are tied to one measured line, so the functionals' agreement on their size shows little, and it's their changes between members that test them. The runs have a frozen core, and on our test molecules r²SCAN's 2p shifts of Al, Si, P and S were on average 6 to 7% larger than all-electron PySCF's, by up to 0.6 eV, and some metals' were off by as large a share or more. A small shift whose initial- and final-state parts nearly cancel can be off by a larger one. A member with unlike atoms of an element gives the sort that its note names. Unless the quantity names an element, that atom can be of another element from one member to the next, as the one that binds comes first. Outside metals each face has its own zero, its vacuum level, so a change of binding energy between faces includes that of their potentials, and spectra wouldn't show it as it stands. Members can differ in their site and coverage, and their own records have the known errors."], "members": [{"member": "EtOH", "note": "1s of O in EtOH, bonded to H and C, and to Cu of the surface", "r²SCAN": 533.09, "RPBE": 533.06, "PBEsol": 533.04}, {"member": "EtCOOH", "note": "1s of O in EtCOOH, bonded to C, and to Cu of the surface; its sort is unchecked against measurements", "r²SCAN": 532.23, "RPBE": 532.1, "PBEsol": 532.19}], "agreement": {"margin": 0.1, "all methods": {"on_each_member's_sign": {"agree": 2, "disagree": 0}, "on_each_pair's_order": {"agree": 1, "disagree": 0}}, "RPBE against r²SCAN": {"on_each_member's_sign": {"agree": 2, "disagree": 0}, "on_each_pair's_order": {"agree": 1, "disagree": 0}, "mean_difference": -0.08, "mean_absolute_difference_as_percent_of_the_mean_size": 0.0, "mean_absolute_difference_in_changes_between_members_as_percent_of_their_mean_size": 11.6}, "PBEsol against r²SCAN": {"on_each_member's_sign": {"agree": 2, "disagree": 0}, "on_each_pair's_order": {"agree": 1, "disagree": 0}, "mean_difference": -0.045, "mean_absolute_difference_as_percent_of_the_mean_size": 0.0, "mean_absolute_difference_in_changes_between_members_as_percent_of_their_mean_size": 1.2}}}, {"quantity": "shift of the named atom's line from the free molecule's, in eV", "methods_and_checks": ["Plane-wave PAW DFT in VASP 6.6.1, as the difference of total energies with and without a core hole, corrected on a surface for the hole's periodic images. Each functional takes the same structure, which r²SCAN+rVV10 in our DFT code relaxed, mostly from a learned potential's proposal. Each element's binding energies are tied to one measured line, so the functionals' agreement on their size shows little, and it's their changes between members that test them. The runs have a frozen core, and on our test molecules r²SCAN's 2p shifts of Al, Si, P and S were on average 6 to 7% larger than all-electron PySCF's, by up to 0.6 eV, and some metals' were off by as large a share or more. A small shift whose initial- and final-state parts nearly cancel can be off by a larger one. A member with unlike atoms of an element gives the sort that its note names. Unless the quantity names an element, that atom can be of another element from one member to the next, as the one that binds comes first. Outside metals each face has its own zero, its vacuum level, so a change of binding energy between faces includes that of their potentials, and spectra wouldn't show it as it stands. Members can differ in their site and coverage, and their own records have the known errors."], "members": [{"member": "EtOH", "note": "1s of O in EtOH, bonded to H and C, and to Cu of the surface; counted from free EtOH's O bonded to H and C", "r²SCAN": -0.83, "RPBE": -1.06, "PBEsol": -0.87}, {"member": "EtSH", "note": "2p3/2 of S in EtSH, bonded to H and C, and to Cu of the surface; counted from free EtSH's S bonded to H and C; its sort is unchecked against measurements", "r²SCAN": -0.71, "RPBE": -0.95, "PBEsol": -0.75}, {"member": "EtCOOH", "note": "1s of O in EtCOOH, bonded to C, and to Cu of the surface; counted from free EtCOOH's O bonded to C; its sort is unchecked against measurements", "r²SCAN": -0.98, "RPBE": -1.24, "PBEsol": -1.01}, {"member": "EtI", "note": "3d5/2 of I in EtI, bonded to C, and to 2 Cu of the surface; counted from free EtI's I bonded to C; its sort is unchecked against measurements", "r²SCAN": -1.0, "RPBE": -1.29, "PBEsol": -1.06}], "agreement": {"margin": 0.1, "all methods": {"on_each_member's_sign": {"agree": 4, "disagree": 0}, "on_each_pair's_order": {"agree": 5, "disagree": 0, "too_close_to_tell": 1}}, "RPBE against r²SCAN": {"on_each_member's_sign": {"agree": 4, "disagree": 0}, "on_each_pair's_order": {"agree": 5, "disagree": 0, "too_close_to_tell": 1}, "mean_difference": -0.255, "mean_absolute_difference_as_percent_of_the_mean_size": 29.0, "mean_absolute_difference_in_changes_between_members_as_percent_of_their_mean_size": 19.6}, "PBEsol against r²SCAN": {"on_each_member's_sign": {"agree": 4, "disagree": 0}, "on_each_pair's_order": {"agree": 5, "disagree": 0, "too_close_to_tell": 1}, "mean_difference": -0.0425, "mean_absolute_difference_as_percent_of_the_mean_size": 4.8, "mean_absolute_difference_in_changes_between_members_as_percent_of_their_mean_size": 8.8}}}, {"quantity": "C 1s binding energy from the Fermi level, in eV", "methods_and_checks": ["Plane-wave PAW DFT in VASP 6.6.1, as the difference of total energies with and without a core hole, corrected on a surface for the hole's periodic images. Each functional takes the same structure, which r²SCAN+rVV10 in our DFT code relaxed, mostly from a learned potential's proposal. Each element's binding energies are tied to one measured line, so the functionals' agreement on their size shows little, and it's their changes between members that test them. The runs have a frozen core, and on our test molecules r²SCAN's 2p shifts of Al, Si, P and S were on average 6 to 7% larger than all-electron PySCF's, by up to 0.6 eV, and some metals' were off by as large a share or more. A small shift whose initial- and final-state parts nearly cancel can be off by a larger one. A member with unlike atoms of an element gives the sort that its note names. Unless the quantity names an element, that atom can be of another element from one member to the next, as the one that binds comes first. Outside metals each face has its own zero, its vacuum level, so a change of binding energy between faces includes that of their potentials, and spectra wouldn't show it as it stands. Members can differ in their site and coverage, and their own records have the known errors."], "members": [{"member": "EtOH", "note": "1s of C in EtOH, bonded to 2 H, O and C; its own record has a doubt. With a hole in every cell the work function is under 2 eV, so the species probably draws too many electrons.", "r²SCAN": 286.63, "RPBE": 286.59, "PBEsol": 286.5}, {"member": "EtSH", "note": "1s of C in EtSH, bonded to 2 H, C and S; its sort is unchecked against measurements", "r²SCAN": 285.44, "RPBE": 285.41, "PBEsol": 285.37}, {"member": "EtCOOH", "note": "1s of C in EtCOOH, bonded to 2 O and C; its sort is unchecked against measurements", "r²SCAN": 287.79, "RPBE": 287.54, "PBEsol": 287.67}, {"member": "EtI", "note": "1s of C in EtI, bonded to 2 H, C and I; its sort is unchecked against measurements", "r²SCAN": 284.34, "RPBE": 284.31, "PBEsol": 284.39}], "agreement": {"margin": 0.1, "all methods": {"on_each_member's_sign": {"agree": 4, "disagree": 0}, "on_each_pair's_order": {"agree": 6, "disagree": 0}}, "RPBE against r²SCAN": {"on_each_member's_sign": {"agree": 4, "disagree": 0}, "on_each_pair's_order": {"agree": 6, "disagree": 0}, "mean_difference": -0.0875, "mean_absolute_difference_as_percent_of_the_mean_size": 0.0, "mean_absolute_difference_in_changes_between_members_as_percent_of_their_mean_size": 5.8}, "PBEsol against r²SCAN": {"on_each_member's_sign": {"agree": 4, "disagree": 0}, "on_each_pair's_order": {"agree": 6, "disagree": 0}, "mean_difference": -0.0675, "mean_absolute_difference_as_percent_of_the_mean_size": 0.0, "mean_absolute_difference_in_changes_between_members_as_percent_of_their_mean_size": 5.1}}}, {"quantity": "shift from the substrate's own line, of a surface atom that the species has changed, in eV", "methods_and_checks": ["Plane-wave PAW DFT in VASP 6.6.1, as the difference of total energies with and without a core hole, corrected on a surface for the hole's periodic images. Each functional takes the same structure, which r²SCAN+rVV10 in our DFT code relaxed, mostly from a learned potential's proposal. Each element's binding energies are tied to one measured line, so the functionals' agreement on their size shows little, and it's their changes between members that test them. The runs have a frozen core, and on our test molecules r²SCAN's 2p shifts of Al, Si, P and S were on average 6 to 7% larger than all-electron PySCF's, by up to 0.6 eV, and some metals' were off by as large a share or more. A small shift whose initial- and final-state parts nearly cancel can be off by a larger one. A member with unlike atoms of an element gives the sort that its note names. Unless the quantity names an element, that atom can be of another element from one member to the next, as the one that binds comes first. Outside metals each face has its own zero, its vacuum level, so a change of binding energy between faces includes that of their potentials, and spectra wouldn't show it as it stands. Members can differ in their site and coverage, and their own records have the known errors."], "members": [{"member": "EtOH", "note": "2p3/2 of surface Cu bonded to 9 Cu, and to O of the species", "r²SCAN": -0.38, "RPBE": -0.38, "PBEsol": -0.38}, {"member": "EtSH", "note": "2p3/2 of surface Cu bonded to 9 Cu, and to S of the species; its sort is unchecked against measurements", "r²SCAN": -0.01, "RPBE": -0.01, "PBEsol": -0.01}, {"member": "EtCOOH", "note": "2p3/2 of surface Cu bonded to 9 Cu, and to O of the species; its sort is unchecked against measurements", "r²SCAN": -0.34, "RPBE": -0.34, "PBEsol": -0.33}, {"member": "EtI", "note": "2p3/2 of surface Cu bonded to 9 Cu, and to I of the species; its sort is unchecked against measurements", "r²SCAN": -0.1, "RPBE": -0.11, "PBEsol": -0.11}], "agreement": {"margin": 0.1, "all methods": {"on_each_member's_sign": {"agree": 2, "disagree": 0, "too_close_to_tell": 2}, "on_each_pair's_order": {"agree": 4, "disagree": 0, "too_close_to_tell": 2}}, "RPBE against r²SCAN": {"on_each_member's_sign": {"agree": 2, "disagree": 0, "too_close_to_tell": 2}, "on_each_pair's_order": {"agree": 4, "disagree": 0, "too_close_to_tell": 2}, "mean_difference": -0.0025, "mean_absolute_difference_as_percent_of_the_mean_size": 1.2, "mean_absolute_difference_in_changes_between_members_as_percent_of_their_mean_size": 2.2}, "PBEsol against r²SCAN": {"on_each_member's_sign": {"agree": 2, "disagree": 0, "too_close_to_tell": 2}, "on_each_pair's_order": {"agree": 4, "disagree": 0, "too_close_to_tell": 2}, "mean_difference": 0.0, "mean_absolute_difference_as_percent_of_the_mean_size": 2.4, "mean_absolute_difference_in_changes_between_members_as_percent_of_their_mean_size": 4.4}}}]}